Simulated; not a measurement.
{"material": "amorphous SiO₂/largely crystalline HfO₂ with an oxide layer of 50% Pa and 50% Ti, at 3.6×10¹⁴ cations/cm²", "family": "thinner and thicker dipole layers between amorphous silica and largely crystalline hafnia", "design": {"dopant": "Pa", "codopant": "Ti", "share": 50, "cations": 4}, "added_cations_1e14_per_cm2": {"Pa": 1.81, "Ti": 1.81}, "method": "Learned potentials made this structure. NEP89 quenched the two films, and PET-MAD relaxed them, and then, with every mass set to 25 u, melted the middle of the stack at 5000 K, held it at 3200 K for 4.5 ps, cooled it to 1400 K in 9 ps and then to 100 K, and relaxed it. r²SCAN at 500 eV (PAW, Γ point, dipole correction) then relaxed it for up to 12 steps, towards 0.12 eV/Å. Atoms tagged 0 stayed where the potentials put them, and those tagged 2 moved as one body. The undoped stacks' and crystalline oxides' values were calculated beforehand in the DFT code, with the same PAW files. A threshold shift is the vacuum step of a blank, which is the same stack with a layer of HfO₂, less this stack's. The blank's layer has as many cations as this one. What HSE06 adds to the blank is taken from a blank with eight. No cell was tested for whether bonds still join the silica to the hafnia.", "check_against_measurements": "At this dose the method failed its check. With La, Al and Y, mean shifts from the blank were 0.165 V off, where predicting no shift gives 0.166, though the three came out in the measured order. From the stack with no layer, which wasn't the check's zero, they were 0.05 V off. The measured values were interpolated or scaled from other doses, and the other elements and quantities are unchecked at this one. No measured shift was compared for Pa. Measured with Ti alone, in other stacks: about +0.25 V for 1 nm of its oxide (Maeng et al., Applied Physics Letters 96, 082905, 2010).", "limits": "There is no silicon channel, gate metal or fixed charge, and the layer was put at the interface by hand. The potentials have no explicit long-range electrostatics. PET-MAD's energies favour large dipoles more than r²SCAN's do, so it probably exaggerates differences between layers. The slab's free faces can set its gap. The melt's height is fixed by an assumed volume for each oxide, which the added thickness mostly repeats.", "note": "This is one small glass. Its step scatters from glass to glass by 0.6 to 1.2 V, depending on the layer, so only the mean of many is a prediction. A state's shares are as the DFT code divides it among the atoms, and another division would give other shares.", "zero_of_the_shifts": "The blank only adds HfO₂ to HfO₂, which should shift nothing, yet its vacuum step lies 0.21 ± 0.05 V from that of the stack with no layer, for an unknown cause. So the zero of these shifts is unsure by about that much, and those from the blank were mostly more negative than the measured ones. This layer's mean shift is negative from the blank and positive from the stack with no layer, so the calculation doesn't show which way it moves a threshold.", "threshold_shift_of_all_cells_V": {"mean": -0.113, "standard_error": 0.058, "cells": 128, "mean_from_the_stack_with_no_layer": 0.1}, "r2SCAN": {"vacuum_step_hafnia_less_silica_eV": -0.999, "slab_gap_eV": 2.953, "highest_filled_state_shares": {"Si": 0.0, "O": 0.95, "Hf": 0.04, "Ti": 0.0, "Pa": 0.0}, "lowest_empty_state_shares": {"Si": 0.0, "O": 0.13, "Hf": 0.01, "Ti": 0.06, "Pa": 0.79}, "threshold_shift_V": -0.322, "largest_force_left_eV_per_angstrom": 0.114, "dopants": {"Pa": {"effective_coordination_number": 4.72, "oxygen_bond_angstrom": 2.124, "share_of_its_oxygens_on_Si": 0.27, "share_of_its_oxygens_on_Hf": 0.73}, "Ti": {"effective_coordination_number": 4.37, "oxygen_bond_angstrom": 1.859, "share_of_its_oxygens_on_Si": 0.89, "share_of_its_oxygens_on_Hf": 0.11}}, "Si_O_Si_bridges": 39, "oxygens_on_one_Si": 18, "O_O_bonds": 0}, "structure_from_the_learned_potentials": {"cell_angstrom": [10.5, 10.5, 28.0], "elements": "Si Si O O O O Si Si O Si Si Si O O Si O O O O O Si Si Si O Si Si O O Si Si O Si O O O O O Si Si O O O O O O O O O O O Si O Si O O O Si O O O Si O O O O O O O O Si Si O O O O O Hf Hf Hf O O O Hf O O O O O Hf O Hf O Hf O O O O Hf O O Hf O Hf Hf Hf O O Hf Hf O Hf O O O O O Hf O O O O O Hf Hf Hf O Hf O Hf O O O O O O Hf O O O O O Hf O Hf O O O Ti O Pa O O Ti O O Pa O", "tags": "1110111010001000001010101001111100010000111001100100101001011110011001011121111112121222212121211222122211121122221211122121211222111122222211211111111111111", "positions_angstrom": [[2.073, 1.428, 11.526], [8.165, 1.05, 9.319], [1.304, 6.177, 9.92], [2.651, 1.291, 7.285], [3.494, 0.852, 16.85], [7.377, 6.448, 12.587], [1.183, 6.31, 14.121], [8.625, 1.405, 6.175], [10.354, 6.713, 14.966], [2.862, 2.906, 7.215], [1.826, 6.92, 8.568], [10.411, 3.842, 6.126], [5.445, 7.058, 10.913], [6.499, 3.457, 7.449], [7.624, 4.631, 7.493], [4.256, 3.054, 6.294], [7.015, 5.874, 6.669], [8.949, 10.359, 5.753], [6.043, 0.653, 16.917], [7.37, 8.236, 5.627], [9.912, 0.581, 11.91], [3.783, 0.12, 7.322], [2.859, 3.772, 10.228], [3.461, 9.398, 6.291], [6.869, 7.592, 11.564], [7.291, 8.768, 8.833], [8.755, 1.414, 7.819], [4.768, 8.832, 14.119], [7.598, 1.673, 13.773], [7.676, 4.028, 10.394], [6.371, 7.683, 17.131], [5.014, 5.582, 11.39], [2.096, 7.242, 5.422], [6.136, 8.044, 7.943], [7.091, 1.838, 5.689], [8.49, 0.396, 17.868], [9.135, 4.276, 7.038], [0.604, 6.722, 5.909], [6.324, 7.329, 6.48], [3.176, 3.6, 8.674], [3.232, 2.543, 11.229], [0.549, 1.764, 12.004], [7.589, 2.435, 10.001], [7.843, 4.937, 9.057], [9.776, 2.42, 5.544], [7.684, 7.996, 10.208], [1.62, 8.51, 9.047], [1.421, 3.504, 6.709], [3.222, 7.095, 7.745], [4.745, 5.677, 12.997], [3.409, 7.758, 6.267], [8.639, 8.682, 7.874], [6.23, 9.501, 13.802], [4.869, 7.239, 5.758], [2.874, 8.959, 11.318], [10.0, 7.893, 5.644], [8.78, 8.806, 6.226], [1.877, 0.51, 10.201], [7.026, 10.352, 9.081], [6.254, 4.493, 11.143], [10.01, 7.138, 16.517], [8.732, 0.813, 12.982], [1.252, 3.744, 10.46], [5.224, 0.85, 7.098], [3.758, 9.966, 8.783], [7.406, 3.096, 13.081], [3.687, 5.077, 10.652], [0.204, 5.249, 5.289], [0.657, 6.54, 7.527], [2.557, 9.568, 9.824], [5.748, 2.313, 6.577], [9.273, 0.493, 10.402], [6.16, 0.692, 13.664], [9.242, 5.934, 17.413], [7.938, 2.492, 22.706], [6.382, 3.959, 17.117], [7.124, 5.792, 16.782], [4.94, 4.152, 18.612], [10.238, 0.944, 18.603], [1.014, 7.493, 17.052], [0.761, 5.463, 12.809], [2.688, 5.997, 22.699], [7.37, 9.434, 16.999], [10.38, 2.495, 22.649], [7.983, 5.111, 15.157], [7.94, 5.991, 22.701], [2.682, 9.496, 22.703], [10.334, 7.748, 20.692], [9.085, 7.744, 22.278], [0.859, 0.987, 16.943], [6.498, 9.492, 21.178], [2.366, 5.77, 15.124], [9.086, 0.741, 22.28], [1.18, 5.8, 19.058], [7.611, 4.239, 20.889], [3.715, 2.418, 18.799], [3.819, 6.01, 18.803], [3.832, 0.743, 22.279], [5.084, 0.742, 20.694], [7.613, 0.74, 20.892], [2.278, 2.602, 17.275], [5.084, 7.741, 20.692], [3.832, 7.745, 22.276], [3.834, 4.244, 22.28], [6.675, 4.865, 13.741], [6.253, 9.479, 18.981], [0.99, 2.59, 19.033], [1.248, 5.997, 21.172], [4.944, 7.703, 18.573], [2.124, 7.552, 13.536], [6.498, 5.991, 21.177], [7.612, 7.744, 20.89], [5.084, 4.243, 20.695], [10.335, 0.743, 20.693], [0.984, 9.789, 18.899], [10.381, 5.996, 22.646], [4.076, 6.97, 14.667], [9.057, 2.845, 18.214], [6.255, 2.343, 19.034], [2.362, 7.748, 20.884], [2.363, 0.747, 20.887], [9.095, 8.418, 16.718], [6.497, 2.489, 21.179], [7.437, 2.181, 17.232], [1.246, 9.497, 21.173], [5.617, 5.946, 15.332], [4.828, 0.674, 18.58], [10.376, 9.497, 22.648], [1.249, 2.496, 21.175], [2.687, 2.496, 22.704], [7.921, 1.855, 15.337], [7.212, 9.31, 15.03], [3.635, 7.52, 16.653], [6.33, 5.872, 18.936], [5.123, 9.492, 22.646], [9.085, 4.241, 22.276], [5.129, 2.492, 22.652], [5.131, 5.996, 22.652], [7.933, 9.493, 22.711], [2.363, 4.246, 20.889], [2.438, 2.512, 15.184], [10.282, 4.434, 18.557], [10.335, 4.242, 20.69], [2.389, 5.863, 17.363], [1.006, 4.257, 17.015], [6.727, 8.994, 12.362], [2.23, 9.76, 14.94], [1.996, 9.33, 12.915], [2.782, 0.642, 12.791], [4.037, 1.536, 14.611], [0.309, 9.748, 12.379], [9.076, 4.46, 11.131], [0.292, 5.115, 11.081], [3.586, 4.208, 17.074], [5.102, 3.141, 14.401], [2.039, 9.563, 16.998], [3.711, 9.392, 18.547]]}, "structure_after_r2SCAN": {"cell_angstrom": [10.5, 10.5, 28.0], "elements": "Si Si O O O O Si Si O Si Si Si O O Si O O O O O Si Si Si O Si Si O O Si Si O Si O O O O O Si Si O O O O O O O O O O O Si O Si O O O Si O O O Si O O O O O O O O Si Si O O O O O Hf Hf Hf O O O Hf O O O O O Hf O Hf O Hf O O O O Hf O O Hf O Hf Hf Hf O O Hf Hf O Hf O O O O O Hf O O O O O Hf Hf Hf O Hf O Hf O O O O O O Hf O O O O O Hf O Hf O O O Ti O Pa O O Ti O O Pa O", "tags": "1110111010001000001010101001111100010000111001100100101001011110011001011121111112121222212121211222122211121122221211122121211222111122222211211111111111111", "positions_angstrom": [[2.087, 1.37, 11.495], [8.192, 1.018, 9.303], [1.347, 6.142, 9.91], [2.651, 1.291, 7.285], [3.713, 0.678, 16.622], [7.419, 6.36, 12.476], [1.348, 6.147, 13.977], [8.625, 1.405, 6.175], [10.52, 6.563, 14.809], [2.862, 2.906, 7.215], [1.826, 6.92, 8.568], [10.411, 3.842, 6.126], [5.484, 6.972, 10.81], [6.499, 3.457, 7.449], [7.624, 4.631, 7.493], [4.256, 3.054, 6.294], [7.015, 5.874, 6.669], [8.949, 10.359, 5.753], [6.267, 0.494, 16.735], [7.37, 8.236, 5.627], [9.988, 0.467, 11.818], [3.783, 0.12, 7.322], [2.83, 3.742, 10.217], [3.461, 9.398, 6.291], [6.909, 7.497, 11.462], [7.291, 8.768, 8.833], [8.755, 1.414, 7.819], [4.92, 8.748, 14.066], [7.717, 1.567, 13.633], [7.696, 3.979, 10.364], [6.553, 7.531, 16.934], [5.031, 5.515, 11.31], [2.096, 7.242, 5.422], [6.136, 8.044, 7.943], [7.091, 1.838, 5.689], [8.715, 0.228, 17.661], [9.135, 4.276, 7.038], [0.604, 6.722, 5.909], [6.324, 7.329, 6.48], [3.176, 3.6, 8.674], [3.209, 2.518, 11.218], [0.568, 1.691, 11.981], [7.619, 2.395, 9.978], [7.843, 4.937, 9.057], [9.776, 2.42, 5.544], [7.74, 7.927, 10.138], [1.597, 8.504, 9.031], [1.421, 3.504, 6.709], [3.222, 7.095, 7.745], [4.806, 5.603, 12.915], [3.409, 7.758, 6.267], [8.639, 8.682, 7.874], [6.376, 9.394, 13.699], [4.869, 7.239, 5.758], [2.97, 8.901, 11.245], [10.0, 7.893, 5.644], [8.78, 8.806, 6.226], [1.875, 0.469, 10.168], [7.026, 10.352, 9.081], [6.248, 4.398, 11.091], [10.199, 6.962, 16.366], [8.797, 0.632, 12.876], [1.212, 3.668, 10.362], [5.224, 0.85, 7.098], [3.758, 9.966, 8.783], [7.514, 2.964, 12.899], [3.662, 5.039, 10.648], [0.204, 5.249, 5.289], [0.657, 6.54, 7.527], [2.566, 9.535, 9.797], [5.748, 2.313, 6.577], [9.342, 0.434, 10.315], [6.287, 0.582, 13.574], [9.44, 5.74, 17.228], [8.169, 2.307, 22.505], [6.608, 3.805, 16.951], [7.315, 5.646, 16.594], [5.15, 3.988, 18.42], [10.453, 0.77, 18.418], [1.198, 7.321, 16.893], [0.894, 5.256, 12.712], [2.919, 5.811, 22.498], [7.574, 9.268, 16.83], [10.611, 2.309, 22.447], [8.121, 4.978, 14.942], [8.171, 5.805, 22.5], [2.913, 9.31, 22.502], [10.565, 7.562, 20.491], [9.316, 7.558, 22.077], [1.096, 0.78, 16.78], [6.729, 9.306, 20.977], [2.541, 5.626, 14.974], [9.317, 0.556, 22.079], [1.386, 5.613, 18.864], [7.842, 4.053, 20.688], [3.924, 2.234, 18.603], [4.038, 5.839, 18.613], [4.063, 0.558, 22.078], [5.315, 0.556, 20.493], [7.844, 0.554, 20.691], [2.471, 2.429, 17.098], [5.316, 7.556, 20.49], [4.063, 7.559, 22.074], [4.065, 4.059, 22.079], [6.748, 4.715, 13.601], [6.472, 9.308, 18.782], [1.21, 2.412, 18.837], [1.48, 5.811, 20.971], [5.148, 7.536, 18.391], [2.252, 7.388, 13.359], [6.729, 5.805, 20.976], [7.843, 7.558, 20.689], [5.315, 4.057, 20.494], [10.566, 0.558, 20.492], [1.18, 9.597, 18.696], [10.612, 5.81, 22.444], [4.227, 6.861, 14.54], [9.284, 2.653, 18.044], [6.466, 2.165, 18.841], [2.593, 7.562, 20.683], [2.594, 0.561, 20.686], [9.278, 8.233, 16.566], [6.728, 2.304, 20.978], [7.653, 2.019, 17.074], [1.477, 9.311, 20.972], [5.742, 5.797, 15.211], [5.049, 0.516, 18.384], [10.607, 9.311, 22.447], [1.48, 2.31, 20.974], [2.918, 2.31, 22.503], [8.106, 1.782, 15.17], [7.432, 9.163, 14.854], [3.79, 7.401, 16.524], [6.542, 5.714, 18.739], [5.354, 9.306, 22.445], [9.316, 4.055, 22.075], [5.36, 2.306, 22.451], [5.362, 5.81, 22.45], [8.164, 9.307, 22.51], [2.594, 4.06, 20.688], [2.616, 2.389, 15.003], [10.485, 4.248, 18.369], [10.566, 4.056, 20.489], [2.582, 5.688, 17.2], [1.206, 4.075, 16.83], [6.764, 8.915, 12.224], [2.355, 9.561, 14.779], [2.069, 9.205, 12.842], [2.824, 0.546, 12.708], [4.181, 1.4, 14.431], [0.394, 9.64, 12.264], [9.088, 4.414, 11.107], [0.302, 5.052, 11.01], [3.778, 4.035, 16.908], [5.256, 3.007, 14.234], [2.281, 9.374, 16.855], [3.919, 9.251, 18.374]]}, "run_times": ["melt and quench of 2 cells with the learned potential PET-MAD, 64 runs (157 atoms): 2,881 to 5,072 s each on 4 vCPUs (AMD EPYC, Intel Xeon).", "r²SCAN relaxation, 128 runs (157 atoms): 194 to 1,286 s each on 16 vCPUs (AMD EPYC, Intel Xeon).", "HSE06 single point, 4 runs (157 atoms): 409 to 692 s each on 16 vCPUs (AMD EPYC)."]}